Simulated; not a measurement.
{"formula": "TaAgAu4", "space_group": "P4/mmm", "property": "Bader charges", "method": {"name": "r²SCAN, with Bader's analysis of the density", "program": "our DFT code", "known_error": "In our tests on over 100 crystals, our DFT code's and VASP's mean charges of an element differed by 0.01 e in the median, and by about 0.3 e at most, in perchlorates, where our DFT code's match a calculation with all the electrons."}, "notes": ["Sites are numbered by element in the order of the structure's list, and are given only where an element's atoms differ by 0.05 e or more.", "A Bader charge is not an oxidation state: in a salt it's usually smaller, and in an alloy it also counts how the atoms share the space.", "Our own script averages the atoms' charges, and gives any maximum of the density on a bond between two like atoms of a non-metal or metalloid to those atoms.", "Electrons between the atoms, as in an electride, count as an atom's unless the density has a maximum there.", "The values leave out spin–orbit coupling."], "structure": {"cell": {"a": 2.928, "c": 12.198}, "sites": [["Ta", "1a", 0, 0, 0], ["Ag", "1d", 0.5, 0.5, 0.5], ["Au", "2g", 0, 0, 0.3338], ["Au", "2h", 0.5, 0.5, 0.1609]], "relaxed_in": "r²SCAN", "starting_structure": "a calculated one from the Alexandria database"}, "values": {"mean_charges_e": {"Ta": 1.23, "Ag": 0.23, "Au": -0.36}, "charges_of_unlike_sites_e": {"Au1": -0.17, "Au2": -0.56}, "mean_basin_volumes_Å3": {"Ta": 14.1, "Ag": 15.7, "Au": 18.7}}, "ground_state": {"method": "r²SCAN", "program": "our DFT code", "energy_above_hull_meV_per_atom": 14, "magnetic_order": "none"}, "run_times": {"this_property": ["Our DFT code, r²SCAN single point with Bader charges (6 atoms, 864 k-points): 16 s on 4 vCPUs (AMD EPYC)."]}}